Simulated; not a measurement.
{"formula": "Rb2LiUBr6", "space_group": "Fm-3m", "property": "effective masses", "method": {"name": "r²SCAN+U without spin–orbit coupling or phonons, as the bare bands' conductivity masses, averaged over each edge's carriers at 300 K", "program": "The DFT code and BoltzTraP2 26.3.1"}, "notes": ["The distance to the next band is the least at one k-point, among the states within 0.1 eV of the edge.", "A density-of-states mass is that of one band with both spins which would hold as many carriers.", "The moments are held in their order, which a real crystal may have lost at 300 K. Another order, even of nearly the same energy, can halve or double a heavy mass.", "These masses can depend strongly on the U, and with the same U two codes differed by a quarter in one of our tests. Real carriers in such a crystal may hop as small polarons, which are left out.", "In reality an actinide's 5f bands are much changed by spin–orbit coupling and by correlation, which are left out, so the figures for any edge that is made of them are only a rough guide.", "The remaining notes are on the crystal's structure and ground state.", "The ground state's moments on uranium are the spins alone, without the orbital moments that spin–orbit coupling brings. The real moments on uranium, and their order, may be quite different, or they may vanish.", "In our tests on UO₂, CeO₂ and CeF₃, the gap in r²SCAN+U was about 1 to 3 eV too narrow (against the measured gaps in Chen and Kaltsoyannis, J. Phys. Chem. C 126, 11426, 2022; Lukens et al., Chemical Science, 2023; and Itoh et al., Journal of Luminescence, 2009).", "With spin–orbit coupling a gap in r²SCAN+U is usually too narrow, so it needn't be nearer the real one than the gap without.", "r²SCAN+U can choose the wrong magnetic order, or give one to a crystal that really has none."], "caution": "Some of these results are doubtful; see the notes after them.", "structure": {"cell": {"a": 11.193}, "sites": [["Rb", "8c", 0.25, 0.25, 0.25], ["Li", "4a", 0, 0, 0], ["U", "4b", 0.5, 0.5, 0.5], ["Br", "24e", 0.2419, 0, 0]], "relaxed_in": "r²SCAN+U (U = 1 eV on uranium)", "starting_structure": "a calculated one from the Alexandria database"}, "values": {"electron_mass_mₑ": 2.9, "electron_density_of_states_mass_mₑ": 1.4, "effective_density_of_conduction_states_at_300_K_per_cm3": 4.3e+19, "conduction_bottom_at": "Γ", "distance_to_the_next_conduction_band_of_its_spin_eV": 0.01, "distance_to_the_conduction_bottom_of_the_other_spin_eV": 0.04, "hole_mass_mₑ": 41, "hole_density_of_states_mass_mₑ": 15, "effective_density_of_valence_states_at_300_K_per_cm3": 1.5e+21, "valence_top_at": "L", "distance_to_the_next_valence_band_of_its_spin_eV": 0.0, "distance_to_the_valence_top_of_the_other_spin_eV": 2.39}, "ground_state": {"method": "r²SCAN+U", "program": "dft", "energy_above_hull_meV_per_atom": 43, "magnetic_order": "ferromagnetic", "kind_of_order_is_decided_in_this_method": false}, "notes_on_the_results": {"notes": ["The remaining notes are on the crystal's structure and ground state.", "The magnetic order is undecided, since the lowest states are too close to rank with confidence. The spins lie 7.9 Å or more apart and hardly couple, so they would be paramagnetic at all but the lowest temperatures."], "on_the_method": {"known_error": "We have no test on magnets or on bands as narrow as its holes', whose masses depend strongly on the functional and the U, and whose real carriers often hop as small polarons."}}, "run_times": {"this_property": ["r²SCAN+U single point with band energies (10 atoms, 128 k-points, bands at 16 k-points, spin-polarised): 54 s on 4 vCPUs (Intel Xeon).", "r²SCAN+U single point with band energies, 4 runs (10 atoms, 128 k-points, spin-polarised): from 14 s (bands at 24 k-points) to 64 s (bands at 320 k-points) on 16 vCPUs (Intel Xeon), summing to 2.8 min.", "BoltzTraP2, band interpolation and Boltzmann transport (10 atoms, 11 bands, 84 irreducible k-points): 5 s on 4 vCPUs (Intel Xeon).", "Together these used 48 vCPU-minutes."]}}